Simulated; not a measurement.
{"formula": "Au4Sn3Bi", "space_group": "Cmmm", "property": "plasma frequency and Fermi velocity", "method": {"name": "r²SCAN", "program": "The DFT code and BoltzTraP2 26.3.1", "known_error": "In our tests on 28 metals, its plasma frequencies missed the measured ones by 13% in the median and were mostly too high, most of all in the magnets Fe and FeSn, at 1.7 and 2.6 times the measured."}, "notes": ["BoltzTraP2 interpolated the bands from 9537 irreducible k-points. The sums over the Fermi surface are at 300 K, without spin–orbit coupling. The plasma frequency is Drude's, unscreened. All electrons are taken to have one mean free path λ, which isn't calculated. Correlations that make electrons heavier are left out."], "structure": {"cell": {"a": 8.017, "b": 11.482, "c": 4.109}, "sites": [["Au", "4g", 0.2625, 0, 0], ["Au", "4j", 0, 0.256, 0.5], ["Sn", "2c", 0.5, 0, 0.5], ["Sn", "4e", 0.25, 0.25, 0], ["Bi", "2d", 0, 0, 0.5]], "relaxed_in": "r²SCAN", "starting_structure": "a calculated one from the Alexandria database"}, "values": {"plasma_frequency_eV": 8.5, "rms_fermi_velocity_1e5_m_per_s": 12.1, "resistivity_times_mean_free_path_1e-16_ohm_m2": 8.69, "lowest_plasma_frequency_eV": 8.38, "highest_plasma_frequency_eV": 8.6, "resistivity_times_mean_free_path_along_best_axis_1e-16_ohm_m2": 8.34, "resistivity_times_mean_free_path_along_worst_axis_1e-16_ohm_m2": 9.01}, "ground_state": {"method": "r²SCAN", "program": "dft", "energy_above_hull_meV_per_atom": 44, "magnetic_order": "none"}, "notes_on_the_results": {"notes": ["The plasma frequency is 8.60 eV along a, 8.52 along c and 8.38 along b, with a root mean square of 8.50. On their own k-mesh, these sums have 0.44 states per eV and atom at the Fermi level.", "The resistivity times λ is 8.34 × 10⁻¹⁶ Ω m² along a, 8.76 along c and 9.01 along b, with a harmonic mean of 8.69."]}, "run_times": {"this_property": ["r²SCAN single point with band energies (8 atoms, 240 k-points, bands at 74 k-points): 22 s on 4 vCPUs (AMD EPYC).", "r²SCAN single point with band energies, 19 runs (8 atoms, 240 k-points): from 11 s (bands at 185 k-points) to 41 s (bands at 1,192 k-points) on 16 vCPUs, summing to 8.1 min.", "BoltzTraP2, band interpolation and Boltzmann transport, 4 runs (8 atoms, 8 bands): from 11 s (462 irreducible k-points) to 17 s (1,233 irreducible k-points) on 4 vCPUs (AMD EPYC), summing to 55 s.", "BoltzTraP2, band interpolation and Boltzmann transport, 2 runs (8 atoms, 8 bands): 48 s (3,372 irreducible k-points) and 6.0 min (9,537 irreducible k-points) on 32 vCPUs (AMD EPYC).", "Together these used 5.9 vCPU-hours."]}}